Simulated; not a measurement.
{"formula": "Tl2HgBr2", "space_group": "P2_1/m", "property": "relaxed structure and formation energy", "method": {"name": "r²SCAN+rVV10", "program": "our DFT code"}, "notes": ["The values with spin–orbit coupling rest on a further run, with no atom moved. All the others leave it out. In our tests on six compounds, our DFT code and VASP differed by 0.01 eV per atom on average in the coupling's effect on the formation energy.", "The hull is built from a list of measured and predicted phases of these elements, in the same method. Most of those were relaxed by a learned potential and then loosely by DFT, which in a few left the potential's cell as it was.", "Without spin–orbit coupling, which lowers free atoms of Tl, Pb, Bi and Po, the cohesive energy is too high.", "A label such as Tl1 counts that element's sites, in the structure's order.", "The formation energy is relative to hcp Tl, solid Hg and solid Br₂.", "Our list of phases has no other structure of this formula, so none was compared.", "Without spin–orbit coupling, the gap in r²SCAN+rVV10 of a halide of Tl or Pb is typically about 10% too narrow.", "With spin–orbit coupling a gap in r²SCAN+rVV10 is usually too narrow, so it needn't be nearer the real one than the gap without."], "caution": "Some of these results are doubtful; see the notes after them.", "structure": {"cell": {"a": 6.245, "b": 4.746, "c": 11.346, "beta": 97.36}, "sites": [["Tl", "2e", 0.0731, 0.25, 0.1709], ["Tl", "2e", 0.3273, 0.25, 0.5552], ["Hg", "2e", 0.6318, 0.25, 0.9508], ["Br", "2e", 0.5987, 0.25, 0.2613], ["Br", "2e", 0.8789, 0.25, 0.6479]], "relaxed_in": "r²SCAN+rVV10", "before_relaxation": {"source": "a calculated one from the Alexandria database", "space_group": "P2_1/m", "cell": {"a": 6.592, "b": 4.708, "c": 12.868, "beta": 100.16}, "sites": [["Tl", "2e", 0.1347, 0.25, 0.2053], ["Tl", "2e", 0.2933, 0.25, 0.5887], ["Hg", "2e", 0.6808, 0.25, 0.9684], ["Br", "2e", 0.6427, 0.25, 0.2416], ["Br", "2e", 0.8095, 0.25, 0.6258]]}}, "values": {"formation_energy_eV_per_atom": -0.677, "energy_above_hull_meV_per_atom": 86, "cohesive_energy_eV_per_atom": 2.36, "band_gap_eV": 1.16, "gap_is_direct": false, "least_direct_gap_eV": 1.92, "density_g_per_cm3": 7.66, "volume_Å3_per_atom": 33.35, "magnetic_order": "none", "formation_energy_with_spin_orbit_eV_per_atom": -0.603, "band_gap_with_spin_orbit_eV": 1.04, "least_direct_gap_with_spin_orbit_eV": 1.79, "dimensions_of_bonding": 3, "is_polar": false, "nearest_neighbours_Å": {"Tl–Br": 3.11, "Hg–Hg": 3.17}, "neighbours": {"Tl1": "4 Br (2 at 3.13, 1 at 3.26 and 1 at 3.31 Å) and 3 Hg (2 at 3.40 and 1 at 3.47 Å) [TlBr₄, all to one side, with angles of 78, 79, 99 and 144°]", "Tl2": "6 Br at 3.11 to 3.47 Å and 2 Tl at 3.54 Å [1 more Br at 3.93 Å]", "Hg": "2 Hg at 3.17 Å and 3 Tl (2 at 3.40 and 1 at 3.47 Å)", "Br1": "4 Tl (2 at 3.15, 1 at 3.26 and 1 at 3.31 Å)", "Br2": "6 Tl at 3.11 to 3.47 Å"}, "lowest_mixture_of_other_formulas": [{"formula": "TlBr", "space_group": "Pm-3m", "share_of_atoms": 0.8, "formation_energy_eV_per_atom": -0.954, "structure_is_from": "the Materials Project"}, {"formula": "Hg", "share_of_atoms": 0.2}], "energy_above_that_mixture_meV_per_atom": 86}, "notes_on_the_results": {"notes": ["DFT reaches this structure both by itself and after a learned potential has taken the relaxation's first steps. No distortion of lower symmetry was looked for, except any that an order of spins or orbitals brings, so the crystal may be unstable against one.", "The crystal's relaxation moved far from the starting structure.", "Through its 4 Br, Tl1 shares edges with 5 Tl, and corners with 6 Tl (Tl–Br–Tl 99 to 164°). Through its 6 Br, Tl2 shares edges with 11 Tl, and corners with 4 Tl (Tl–Br–Tl 143 to 164°). That count leaves out Hg.", "The crystal's strongest bonds, judged by their lengths, formed layers before its relaxation, and now form a three-dimensional network. A bond that joins them, Hg–Hg, has shortened from 3.55 to 3.17 Å.", "No moments survive from a start with parallel spins.", "The band gap is indirect, from the zone-boundary point k = (0.5, 0, 0) to a point near k = (0.5, 0.43, −0.5). The least direct gap lies at the zone-boundary point k = (0.5, 0, 0). Here k is in the reciprocal axes of the conventional cell."], "on_the_method": {"known_error": "On compounds with a large volume per atom in our tests, it missed measured formation enthalpies by 0.06 eV per atom and volumes by 1.7% on average. Its competing phases and elements may have used any of our builds. Put on one zero, their energies agreed within 0.13 meV per atom in nine of ten, but about one magnetic run in fifty ended in another state."}}, "run_times": {"relaxation_and_ground_state": ["The learned potential PET-MAD, first guess at the structure, which DFT may not use (10 atoms): 11 s on 4 vCPUs (AMD EPYC).", "Our DFT code, r²SCAN+rVV10 single point, 3 runs (10 atoms): from 11 s (24 k-points) to 25 s (32 k-points, spin-polarised) on 4 vCPUs (Intel Xeon), summing to 61 s.", "Our DFT code, r²SCAN+rVV10 relaxation, 3 runs (10 atoms): from 10 s (32 k-points, 2 steps) to 17 s (32 k-points, 11 steps) on 16 vCPUs (Intel Xeon), summing to 42 s.", "Our DFT code, r²SCAN+rVV10 relaxation, 2 runs (10 atoms, 7 steps): 28 s (24 k-points) and 32 s (18 k-points) on 4 vCPUs (Intel Xeon).", "Our DFT code, r²SCAN+rVV10 single point with band energies (10 atoms, 32 k-points, bands at 90 k-points): 13 s on 16 vCPUs (Intel Xeon).", "Our DFT code, r²SCAN+rVV10 single point with band energies (10 atoms, 32 k-points, bands at 25 k-points): 20 s on 4 vCPUs (Intel Xeon).", "Our DFT code, r²SCAN+rVV10+SOC single point with band energies, 2 runs (10 atoms, 24 k-points): 13 s (bands at 14 k-points) and 14 s (with a search for the band edges over many further k-points) on 16 vCPUs (Intel Xeon).", "Together these used 32 vCPU-minutes."]}}